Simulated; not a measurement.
{"material": "amorphous Si₄₄Ca₄₀Al₁₆ oxide", "nominal_atomic_percent": {"Al": 6.35, "Ca": 15.87, "O": 60.32, "Si": 17.46}, "how_its_cells_were_made": "The learned potential PET-MAD-S 1.6 cooled 6 melts of about 99 atoms (starting temperature 3800 to 4400 K) at 84 to 96 K/ps, with its pressure corrected to DFT's, to 45% of their starting temperature, and then to 300 K in a few ps. VASP, in r²SCAN+rVV10 without spin, then relaxed each glass's atoms and volume at 0 K. Springs kept the hot anions from pairing. So fast a quench leaves more disorder than a real glass has, and the composition may really crystallise or unmix.", "cell": "Number 3 of 6. One cell's values scatter about the glass's.", "atoms_in_the_cell": {"Al": 6, "Ca": 15, "O": 58, "Si": 17}, "structure": {"method": "A learned potential's quench, last relaxed in r²SCAN+rVV10 by our DFT code.", "cubic_cell_side_angstrom": 11.022, "positions_angstrom": {"Al": [[4.71, 9.93, 1.17], [4.94, 0.98, 3.39], [1.09, 3.91, 3.67], [5.58, 5.17, 7.31], [9.61, 8.81, 8.37], [3.54, 7.3, 6.52]], "Ca": [[2.14, 3.29, 7.58], [8.08, 6.58, 4.05], [6.08, 4.2, 1.12], [8.04, 0.69, 2.62], [0.65, 1.62, 1.0], [0.11, 0.34, 7.15], [4.56, 7.45, 9.9], [3.95, 5.16, 4.15], [2.92, 0.03, 9.48], [9.91, 9.69, 0.4], [0.08, 7.52, 3.12], [3.35, 9.17, 3.95], [9.63, 6.03, 10.92], [6.98, 10.94, 10.03], [10.05, 5.8, 7.28]], "O": [[6.37, 1.43, 4.3], [0.55, 8.08, 0.99], [10.62, 4.7, 9.27], [4.75, 0.34, 0.13], [4.83, 9.78, 8.71], [2.59, 3.17, 4.23], [0.45, 3.78, 1.99], [6.85, 8.89, 7.33], [6.4, 2.16, 8.66], [2.37, 8.52, 10.14], [4.93, 2.92, 10.65], [1.13, 9.57, 3.45], [4.58, 4.24, 8.42], [7.79, 10.07, 1.22], [2.8, 7.36, 8.09], [9.65, 9.38, 6.7], [0.36, 2.2, 8.51], [7.84, 10.48, 4.95], [1.3, 5.09, 6.54], [1.1, 10.52, 0.12], [8.42, 7.78, 0.34], [7.67, 6.53, 6.21], [10.41, 3.79, 4.21], [6.78, 4.0, 6.82], [1.63, 9.89, 8.0], [1.69, 1.56, 6.12], [3.56, 0.68, 4.4], [3.71, 1.84, 8.52], [1.16, 1.21, 3.49], [8.95, 2.96, 2.07], [8.64, 7.33, 8.47], [5.13, 6.24, 0.79], [1.58, 5.58, 3.87], [4.21, 7.22, 3.18], [9.91, 2.48, 10.63], [9.14, 10.13, 9.36], [6.03, 5.36, 3.09], [4.44, 8.77, 6.19], [3.12, 9.25, 1.39], [7.49, 1.67, 0.48], [10.67, 6.67, 5.28], [10.36, 10.91, 4.86], [9.26, 8.58, 4.0], [5.19, 10.42, 2.74], [8.88, 3.13, 8.24], [9.53, 5.62, 2.37], [0.12, 7.87, 8.69], [4.77, 2.2, 2.1], [6.74, 7.76, 2.4], [6.06, 6.57, 8.31], [10.25, 0.14, 2.22], [2.66, 1.86, 0.36], [2.22, 7.43, 5.39], [7.85, 1.55, 6.52], [5.82, 8.88, 0.24], [4.45, 5.84, 6.17], [8.04, 4.32, 0.01], [5.7, 0.03, 6.48]], "Si": [[5.45, 6.7, 2.31], [5.38, 9.62, 7.22], [0.22, 10.87, 3.46], [7.47, 2.76, 7.55], [4.88, 2.77, 9.0], [4.2, 1.82, 0.61], [8.54, 2.86, 0.44], [1.66, 8.41, 8.62], [10.26, 3.15, 9.14], [1.16, 6.18, 5.37], [6.9, 0.61, 5.6], [7.3, 7.33, 7.54], [9.27, 9.67, 5.16], [1.73, 9.09, 0.54], [2.28, 1.6, 4.65], [9.98, 4.11, 2.66], [7.25, 8.57, 1.06]]}}, "density": {"method": "The volume that VASP's r²SCAN+rVV10 gave after the learned potential's quench.", "known_error": "It was 4% from the measured density (root mean square) in 45 oxide glasses and dense films.", "g_per_cm3": 2.69}, "thermal_conductivity": {"method": "Calculated by the harmonic theory of Allen and Feldman, in r²SCAN+rVV10 without spin, by our plane-wave PAW DFT code. That relaxed the cell's atoms again at its volume, to 0.003 eV/Å, and found its force constants by perturbation theory, at 500 eV and Γ. They were interpolated to 4×4×4 wavevectors, with the long-ranged forces of the Born charges. A mode's diffusivity sums its couplings to the others by the heat flux, and we gave that sum's delta function a Gaussian's standard deviation of 1.3 meV, which is four spacings of the lower half of the modes. The modes have Bose–Einstein statistics, and the structure is frozen at every temperature. Anharmonicity, the long free paths of sound waves, any electrons' heat and a film's interfaces are left out.", "known_error": "It usually reads low, and it failed its check on films. For about 55 bulk oxide glasses at room temperature, it gave a median 0.8 of the measured value, and 0.65 to 1.1 for eight in ten. About a quarter of those were measured as diffusivities, which we multiplied by our own heat capacities. For 19 oxide and nitride films the median was 0.8 too, but that range was 0.5 to 1.6, and it predicted the changes between one laboratory's films no better than assuming none. In–Zn and In–Ga–Zn oxides read 0.45 to 0.75, and no oxide of Hf or Zr could be checked. Other temperatures are nearly unchecked, and the cold values can be much lower still, as Si₃N₄'s was at 100 K.", "at_300_k_w_per_m_k": 0.818, "along_x_y_and_z_at_300_k_w_per_m_k": [0.908, 0.756, 0.791], "by_temperature_w_per_m_k": {"100 K": 0.451, "150 K": 0.605, "200 K": 0.703, "250 K": 0.77, "300 K": 0.818, "400 K": 0.882, "500 K": 0.921, "600 K": 0.946}}, "dielectric_response": {"method": "Perturbation theory in r²SCAN+rVV10 by our DFT code, on a shifted 2×2×2 mesh, with the ions' part from the harmonic modes at Γ. One soft mode can dominate that part in a cell.", "known_error": "These weren't themselves checked against measurements. In 356 oxide cells both constants were a median 2% above those of a method in VASP, whose static constant erred by about 25% against measured oxides. That one was 1.6 to 1.8 times too high for five of nine films with much La or Zr, and only 0.4 to 0.6 of the four highest measured constants, those of Nb₂O₅, SrTa₂O₆, LaLuO₃ and a bismuth borate.", "electronic_dielectric_constant": 2.57, "static_dielectric_constant": 8.17, "mean_born_charges_e": {"Al": 2.56, "Ca": 2.35, "O": -1.74, "Si": 2.97}}, "run_times": ["r²SCAN+rVV10 relaxation, perturbation theory with a field and Allen–Feldman sums in our DFT code (96 atoms): 402 s on 16 vCPUs (AMD EPYC)."]}